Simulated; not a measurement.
{"formula": "Ca3(SeO3)2Cl2", "space_group": "C2", "property": "electric field gradients and quadrupole couplings", "method": {"name": "r²SCAN", "program": "dft", "known_error": "In our tests on 74 crystals, 83 quadrupole couplings of various elements lay typically 10% from the measured ones, and within 25% four times in five, though small ones can be far off."}, "notes": ["The gradients are for atoms at rest. Vzz is the tensor's principal value of largest size. A coupling is the size of eQVzz/h, for the isotope's tabulated quadrupole moment Q (Stone, IAEA, INDC(NDS)-0833, 2021). A site's number counts its element's sites in the structure's order.", "The remaining notes are on the crystal's structure and ground state.", "The gap in r²SCAN is typically 20 to 30% too narrow, by our tests."], "values": {"sites": {"Ca1": {"Vzz_1e21_V_per_m2": 4.1, "asymmetry": 0.16, "isotope": "43Ca", "quadrupole_coupling_size_MHz": 4.05, "highest_NQR_line_MHz": 0.865}, "Ca2": {"Vzz_1e21_V_per_m2": -3.31, "asymmetry": 0.49, "isotope": "43Ca", "quadrupole_coupling_size_MHz": 3.26, "highest_NQR_line_MHz": 0.682}, "Se": {"Vzz_1e21_V_per_m2": -36.4, "asymmetry": 0.12}, "Cl": {"Vzz_1e21_V_per_m2": 2.6, "asymmetry": 0.76, "Vzz_axis": "towards a neighbouring Ca", "isotope": "35Cl", "quadrupole_coupling_size_MHz": 5.15, "highest_NQR_line_MHz": 2.81}, "O1": {"Vzz_1e21_V_per_m2": 13.8, "asymmetry": 0.26, "isotope": "17O", "quadrupole_coupling_size_MHz": 8.54, "highest_NQR_line_MHz": 2.53}, "O2": {"Vzz_1e21_V_per_m2": 13.0, "asymmetry": 0.17, "isotope": "17O", "quadrupole_coupling_size_MHz": 8.04, "highest_NQR_line_MHz": 2.4}, "O3": {"Vzz_1e21_V_per_m2": 13.5, "asymmetry": 0.09, "isotope": "17O", "quadrupole_coupling_size_MHz": 8.37, "highest_NQR_line_MHz": 2.51}}}, "structure": {"cell": {"a": 12.502, "b": 5.4, "c": 6.512, "beta": 97.77}, "sites": [["Ca", "2a", 0, 0, 0], ["Ca", "4c", 0.2179, 0.5534, 0.2053], ["Se", "4c", 0.0892, 0.5556, 0.7354], ["Cl", "4c", 0.1631, 0.085, 0.3816], ["O", "4c", 0.0371, 0.623, 0.2237], ["O", "4c", 0.1254, 0.3029, 0.8886], ["O", "4c", 0.154, 0.7818, 0.8942]], "relaxed_in": "r²SCAN", "starting_structure": "a guess, made by putting other elements into another crystal's structure, and relaxing or resizing it with learned potentials"}, "ground_state": {"method": "r²SCAN", "program": "dft", "energy_above_hull_meV_per_atom": 0, "magnetic_order": "none"}, "notes_on_the_results": {"notes": ["By Löwdin's projections, Cl's p orbital along the axis of Vzz holds 1.84 electrons, and the two across it 1.88 each on average. These counts move charge from anions to cations, so they compare only between sites with like neighbours, and to about 0.03 electron. In our tests an imbalance of under 0.2 electron followed the gradient poorly."]}, "run_times": {"this_property": ["r²SCAN single point with electric field gradients (13 atoms, 192 k-points): 45 s on 4 vCPUs (Intel Xeon).", "r²SCAN single point (13 atoms, 192 k-points): 26 s on 4 vCPUs (AMD EPYC).", "Together these used 4.7 vCPU-minutes."]}}